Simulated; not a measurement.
{"formula": "WTe3O12", "space_group": "P2", "property": "electronic permittivity and Born charges", "method": {"name": "HSE06 perturbation theory, with the ions held, on the structure from r²SCAN", "program": "dft", "known_error": "In our tests of HSE06 on 19 crystals without moments, the electronic permittivity was typically 2% from the measured one, and at worst 35% too low."}, "notes": ["The indices and the reflectance, at normal incidence, hold well below the gap and above the vibrations, and the polarisability is by Clausius and Mossotti's relation. A single permittivity is a mean over directions, and the single index and the reflectance follow from the mean electronic permittivity. The principal indices are listed lowest first, and the birefringence is their spread.", "Tensors have x along a and y in the plane of a and b, and a Born tensor is that of the atom at its site's listed position, with a row for each direction of the field. An element's sites are numbered in the structure's order.", "The structure's stability wasn't tested in HSE06.", "The values leave out spin–orbit coupling.", "The remaining notes are on the crystal's structure and ground state.", "The gap in r²SCAN is typically 20 to 30% too narrow, by our tests."], "values": {"electronic_permittivity": 3.86, "refractive_index": 1.96, "principal_refractive_indices": [1.846, 2.004, 2.037], "birefringence": 0.191, "reflectance_below_the_gap": 0.106, "electronic_polarisability_Å3_per_formula_unit": 24.7, "electronic_permittivity_tensor": [[3.41, 0, -0.07], [0, 4.01, 0], [-0.07, 0, 4.14]], "born_charges_e": [{"site": "W", "mean": 6.53, "tensor": [[5.98, 0, 0.51], [0, 6.88, 0], [-0.21, 0, 6.74]]}, {"site": "Te1", "mean": 5.51, "tensor": [[4.01, 0, 0.78], [0, 5.9, 0], [0.02, 0, 6.63]]}, {"site": "Te2", "mean": 5.87, "tensor": [[5.28, 0, -0.82], [0, 6.7, 0], [-0.12, 0, 5.63]]}, {"site": "Te3", "mean": 5.58, "tensor": [[4.76, 0, -0.85], [0, 6.17, 0], [-0.11, 0, 5.82]]}, {"site": "O1", "mean": -1.86, "tensor": [[-1.06, -0.34, -0.29], [-0.33, -2.04, -1.17], [-0.43, -1.29, -2.47]]}, {"site": "O2", "mean": -1.87, "tensor": [[-1.18, -0.18, 0.62], [-0.14, -1.25, 0.64], [0.59, 0.91, -3.19]]}, {"site": "O3", "mean": -2.14, "tensor": [[-2.38, -1.47, -0.02], [-1.46, -2.75, -0.01], [0.07, 0.08, -1.28]]}, {"site": "O4", "mean": -2.45, "tensor": [[-3.03, 2.22, -0.26], [1.95, -3.33, 0.33], [-0.21, 0.21, -0.98]]}, {"site": "O5", "mean": -1.72, "tensor": [[-1.17, -0.05, 0.04], [-0.12, -1.71, 0.73], [0.09, 0.69, -2.27]]}, {"site": "O6", "mean": -1.71, "tensor": [[-1.18, 0.16, 0.1], [0.14, -1.74, -0.75], [0.1, -0.63, -2.21]]}]}, "structure": {"cell": {"a": 4.89, "b": 8.403, "c": 5.17, "beta": 92.93}, "sites": [["W", "1a", 0, 0, 0], ["Te", "1b", 0, 0.1882, 0.5], ["Te", "1c", 0.5, 0.6809, 0], ["Te", "1d", 0.5, 0.4995, 0.5], ["O", "2e", 0.2027, 0.1638, 0.1957], ["O", "2e", 0.2094, 0.0283, 0.696], ["O", "2e", 0.2535, 0.3472, 0.6345], ["O", "2e", 0.2573, 0.8445, 0.1041], ["O", "2e", 0.285, 0.5204, 0.177], ["O", "2e", 0.2918, 0.6657, 0.675]], "relaxed_in": "r²SCAN", "starting_structure": "a calculated one from the Alexandria database"}, "ground_state": {"method": "r²SCAN", "program": "dft", "energy_above_hull_meV_per_atom": 73, "magnetic_order": "none"}, "notes_on_the_results": {"notes": ["The remaining notes are on the crystal's structure and ground state.", "Another structure of this formula, one from the Materials Project in space group P-1, lies 62 meV per atom below the crystal."]}, "run_times": {"this_property": ["HSE06 single point (16 atoms, 24 k-points): 11 s on 16 vCPUs (AMD EPYC).", "HSE06 DFPT permittivity and Born charges with their ground state (16 atoms, 24 k-points, further k-points of its own for the field's response): 1.9 min on 16 vCPUs (Intel Xeon).", "Together these used 33 vCPU-minutes."]}}